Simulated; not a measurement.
{"formula": "SrCrO4", "space_group": "P2_1/c", "property": "spin–orbit splittings at the band edges", "method": {"name": "r²SCAN with spin–orbit coupling", "program": "dft", "known_error": "In our tests on 11 semiconductors with no atom heavier than tellurium, r²SCAN's split-off energies were typically 5% under the measured ones (in Carrier and Wei, arXiv:cond-mat/0403409), while its gaps are usually too narrow, and its spin splittings have had only one test against measurement (Sakano et al., arXiv:1205.3005)."}, "notes": ["The bands, and so the gap, were made self-consistent with spin–orbit coupling, with no atom moved.", "The crystal has an inversion, which with time reversal keeps every level twofold, so no band's spins are split.", "Coordinates of k are in the reciprocal axes of the conventional cell.", "The remaining notes are on the crystal's structure and ground state.", "In a chromate or an alkali metal's vanadate, the gap in r²SCAN can be too wide, as four were by 15 to 23% in our tests."], "structure": {"cell": {"a": 6.734, "b": 7.392, "c": 8.594, "beta": 126.55}, "sites": [["Sr", "4e", 0.1709, 0.1579, 0.273], ["Cr", "4e", 0.3119, 0.6653, 0.1972], ["O", "4e", 0.1197, 0.6618, 0.6198], ["O", "4e", 0.2005, 0.5047, 0.257], ["O", "4e", 0.3299, 0.6019, 0.0239], ["O", "4e", 0.4072, 0.2204, 0.1217]], "relaxed_in": "r²SCAN", "starting_structure": "a measured one from the Crystallography Open Database"}, "values": {"r²SCAN_gap_without_the_coupling_eV": 3.12, "r²SCAN_gap_with_the_coupling_eV": 3.12, "valence_top_at": "zone-boundary point k = (0.5, 0, 0)", "conduction_bottom_at": "near k = (0.13, 0.17, 0.15)", "valence_spin_splitting_meV": 0, "valence_spin_splitting_coefficient_α_eV_Å": 0, "conduction_spin_splitting_meV": 0, "conduction_spin_splitting_coefficient_α_eV_Å": 0}, "measured": ["Measured: band gap 2.44 eV (powder, UV-visible diffuse reflectance).", "Measured: band gap 2.44 eV."], "ground_state": {"method": "r²SCAN", "program": "dft", "energy_above_hull_meV_per_atom": 0, "magnetic_order": "none"}, "notes_on_the_results": {"notes": ["Without the coupling, neither edge is a threefold level that lies clear of the other bands, so no split-off energy is given."]}, "run_times": {"this_property": ["r²SCAN+SOC single point with band energies (24 atoms, 36 k-points, with a search for the band edges): 26 min on 16 vCPUs (Intel Xeon)."]}}